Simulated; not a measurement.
{"formula": "Mn5(HPO4)2(PO4)2·4H2O", "space_group": "C2/c", "property": "effective masses", "method": {"name": "r²SCAN+U without spin–orbit coupling or phonons, as the bare bands' conductivity masses, averaged over each edge's carriers at 300 K", "program": "The DFT code and BoltzTraP2 26.3.1"}, "notes": ["A carrier's mass is the harmonic mean over directions.", "The distance to the next band is the least at one k-point, among the states within 0.1 eV of the edge.", "A density-of-states mass is that of one band with both spins which would hold as many carriers.", "The moments are held in their order, which a real crystal may have lost at 300 K. Another order, even of nearly the same energy, can halve or double a heavy mass.", "These masses can depend strongly on the U, and with the same U two codes differed by a quarter in one of our tests. Real carriers in such a crystal may hop as small polarons, which are left out.", "Coordinates of k are in the reciprocal axes of the conventional cell.", "The remaining notes are on the crystal's structure and ground state.", "In our tests on oxides of divalent Mn or Ni, the gap in r²SCAN with a U was mostly too narrow, by up to 1.8 eV.", "r²SCAN+U can choose the wrong magnetic order, or give one to a crystal that really has none."], "caution": "Some of these results are doubtful; see the notes after them.", "values": {"electron_mass_mₑ": 0.49, "electron_masses_by_direction_mₑ": {"at 4° from a": 0.46, "across that direction": 0.5}, "electron_density_of_states_mass_mₑ": 0.3, "effective_density_of_conduction_states_at_300_K_per_cm3": 4.2e+18, "conduction_bottom_at": "Γ", "distance_to_the_next_conduction_band_of_its_spin_eV": 0.92, "distance_to_the_conduction_bottom_of_the_other_spin_eV": 0.11, "hole_mass_mₑ": 22, "hole_masses_by_direction_mₑ": {"at 16° from a": 18, "along b": 23, "at 16° from the normal to the ab plane": 26}, "hole_density_of_states_mass_mₑ": 6.4, "effective_density_of_valence_states_at_300_K_per_cm3": 4e+20, "valence_top_at": "zone-boundary point k = (1, 0, 0)", "distance_to_the_next_valence_band_of_its_spin_eV": 0.0, "distance_to_the_valence_top_of_the_other_spin_eV": 0.36}, "structure": {"cell": {"a": 17.586, "b": 9.121, "c": 9.518, "beta": 96.47}, "sites": [["Mn", "4e", 0, 0.1033, 0.25], ["Mn", "8f", 0.1744, 0.0285, 0.8648], ["Mn", "8f", 0.1824, 0.4117, 0.8149], ["H", "8f", 0.0224, 0.2806, 1.0121], ["H", "8f", 0.0329, 0.4511, 0.8571], ["H", "8f", 0.0653, 0.4086, 0.2781], ["H", "8f", 0.2029, 0.3681, 0.5206], ["H", "8f", 0.2343, 0.1538, 0.5862], ["P", "8f", 0.0829, 0.1802, 0.5892], ["P", "8f", 0.1602, 0.2615, 0.1275], ["O", "8f", 0.0122, 0.2873, 0.5799], ["O", "8f", 0.0749, 0.2683, 0.1568], ["O", "8f", 0.0767, 0.0687, 0.7066], ["O", "8f", 0.077, 0.4865, 0.3485], ["O", "8f", 0.0837, 0.1079, 0.4441], ["O", "8f", 0.1555, 0.2711, 0.6314], ["O", "8f", 0.1633, 0.2368, 0.9668], ["O", "8f", 0.2007, 0.133, 0.2104], ["O", "8f", 0.2018, 0.4047, 0.1729], ["O", "8f", 0.2416, 0.4192, 0.47]], "relaxed_in": "r²SCAN+U (U = 1.7 eV on Mn)", "starting_structure": "a measured one from the Crystallography Open Database"}, "ground_state": {"method": "r²SCAN+U", "program": "dft", "energy_above_hull_meV_per_atom": 0, "magnetic_order": "ferrimagnetic", "kind_of_order_is_decided_in_this_method": false}, "notes_on_the_results": {"notes": ["The interpolation failed our checks on a uniform k-mesh of 90 points, so these masses are from one of 243, with any finer points near the band edges.", "The remaining notes are on the crystal's structure and ground state.", "The magnetic order is undecided, since the lowest states are too close to rank with confidence."], "on_the_method": {"known_error": "We have no test on magnets or on bands as narrow as its holes', whose masses depend strongly on the functional and the U, and whose real carriers often hop as small polarons."}}, "run_times": {"this_property": ["r²SCAN+U single point with band energies, 16 runs (78 atoms, 50 k-points, spin-polarised): from 74 s (bands at 30 k-points) to 5.0 min (bands at 198 k-points) on 16 vCPUs (AMD EPYC), summing to 60 min.", "BoltzTraP2, band interpolation and Boltzmann transport, 2 runs (78 atoms, 16 bands): 7 s (224 irreducible k-points) and 14 s (698 irreducible k-points) on 4 vCPUs (AMD EPYC).", "Together these used 16 vCPU-hours."]}}